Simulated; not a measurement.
{"formula": "CaCu3O(PO4)3", "space_group": "P2_1/m", "property": "relaxed structure and formation energy", "method": {"name": "r²SCAN", "program": "dft", "known_error": "On oxides and halides in our tests, it missed measured formation enthalpies by 0.07 eV per atom and volumes by 1% on average. Its competing phases and elements may have used any of our builds. Put on one zero, their energies agreed within 0.13 meV per atom in nine of ten, but about one magnetic run in fifty ended in another state."}, "notes": ["DFT took every step of the relaxation. No distortion of lower symmetry was looked for, except any that an order of spins or orbitals brings, so the crystal may be unstable against one.", "The hull is built from a list of measured and predicted phases of these elements, in the same method. Most of those were relaxed by a learned potential and then loosely by DFT, which in a few left the potential's cell as it was.", "In our tests the cohesive energies of 22 transition metals missed by 0.4 eV per atom on average, and a compound carries its elements' errors in proportion.", "A label such as Cu1 counts that element's sites, in the structure's order.", "The formation energy is relative to fcc Ca, fcc Cu, black P (measured enthalpies usually start from red P or else from white P, which lies higher) and O₂ molecules.", "Our list of phases has no other structure of this formula, so none was compared.", "The relaxed crystal is itself among the listed phases, one from the Materials Project.", "r²SCAN can choose the wrong magnetic order, or give one to a crystal that really has none."], "caution": "Some of these results are doubtful; see the notes after them.", "values": {"formation_energy_eV_per_atom": -1.81, "energy_above_hull_meV_per_atom": 105, "cohesive_energy_eV_per_atom": 4.85, "band_gap_eV": 0.07, "gap_is_direct": false, "least_direct_gap_eV": 0.21, "density_g_per_cm3": 3.91, "volume_Å3_per_atom": 11.29, "magnetic_order": "antiferromagnetic", "kind_of_order_is_decided_in_this_method": true, "net_moment_μB_per_formula_unit": 0.0, "dimensions_of_bonding": 3, "is_polar": false, "nearest_neighbours_Å": {"P–O": 1.49, "Cu–O": 1.79, "Ca–O": 2.22}, "neighbours": {"Ca": "7 O at 2.22 to 2.67 Å [2 more O at 3.11 Å]", "Cu1": "6 O (2 at 1.94, 2 at 1.98 and 2 at 2.00 Å) [CuO₆ octahedron, angles 76 to 104°]", "Cu2": "6 O (4 at 1.79 to 1.90 and 2 at 2.36 to 2.53 Å)", "Cu3": "5 O (1 at 1.85, 3 at 1.88 and 1 at 2.48 Å) [1 more O at 2.69 Å]", "P1, P2 and P3": "4 O at 1.49 to 1.57 Å", "O1": "1 P at 1.50 Å and 2 Cu at 2.36 and 2.48 Å", "O2": "3 Cu (1 at 1.79 and 2 at 1.98 Å)", "O3 and O6": "1 P at 1.53 to 1.56 Å and 1 Cu at 1.87 to 1.88 Å (P–O–Cu 99 to 135°)", "O4": "1 P at 1.49 Å and 1 Ca at 2.22 Å", "O5": "1 P at 1.56 Å and 2 Cu at 1.85 and 2.53 Å", "O7": "1 P at 1.57 Å and 2 Cu at 2.00 Å", "O8, O9 and O10": "1 P at 1.53 to 1.56 Å, 1 Cu at 1.88 to 1.94 Å (P–O–Cu 124 to 133°) and 1 Ca at 2.39 to 2.67 Å"}, "shortest_distances_of_other_pairs_Å": {"Cu–P": 2.61, "Cu–Cu": 3.05, "Ca–Cu": 3.84}, "lowest_mixture_of_other_formulas": [{"formula": "Cu3(PO4)2", "space_group": "P-1", "share_of_atoms": 0.433, "formation_energy_eV_per_atom": -1.667, "structure_is_from": "the Materials Project"}, {"formula": "CaCuP2O7", "space_group": "P2_1/c", "share_of_atoms": 0.275, "formation_energy_eV_per_atom": -2.419, "structure_is_from": "the Materials Project"}, {"formula": "Ca3Cu3(PO4)4", "space_group": "P2_1/c", "share_of_atoms": 0.217, "formation_energy_eV_per_atom": -2.422, "structure_is_from": "the Materials Project"}, {"formula": "O2", "space_group": "C2/m", "share_of_atoms": 0.075, "formation_energy_eV_per_atom": -0.028, "structure_is_from": "the Materials Project"}], "energy_above_that_mixture_meV_per_atom": 105, "lower_form_from_a_second_start": {"space_group": "P2_1/m", "cell": {"a": 7.394, "b": 6.22, "c": 10.072, "beta": 100.21}, "sites": [["Ca", "2e", 0.3304, 0.25, 0.7996], ["Cu", "2a", 0, 0, 0], ["Cu", "2e", 0.3589, 0.25, 0.2012], ["Cu", "2e", 0.7784, 0.25, 0.4384], ["P", "2e", 0.2069, 0.25, 0.4809], ["P", "2e", 0.6868, 0.25, 0.112], ["P", "2e", 0.7448, 0.25, 0.763], ["O", "2e", 0.0187, 0.25, 0.3874], ["O", "2e", 0.1185, 0.25, 0.1042], ["O", "2e", 0.3515, 0.25, 0.3904], ["O", "2e", 0.4898, 0.25, 0.0323], ["O", "2e", 0.6419, 0.25, 0.2575], ["O", "2e", 0.8119, 0.25, 0.6302], ["O", "2e", 0.9242, 0.25, 0.8748], ["O", "4f", 0.2079, 0.5439, 0.9072], ["O", "4f", 0.2369, 0.0602, 0.5817], ["O", "4f", 0.3787, 0.5614, 0.2113]]}}, "structure": {"cell": {"a": 7.534, "b": 6.098, "c": 10.027, "beta": 101.3}, "sites": [["Ca", "2e", 0.345, 0.25, 0.8086], ["Cu", "2a", 0, 0, 0], ["Cu", "2e", 0.2992, 0.25, 0.2462], ["Cu", "2e", 0.7602, 0.25, 0.4281], ["P", "2e", 0.2283, 0.25, 0.491], ["P", "2e", 0.7065, 0.25, 0.1135], ["P", "2e", 0.762, 0.25, 0.7438], ["O", "2e", 0.0686, 0.25, 0.375], ["O", "2e", 0.1505, 0.25, 0.0834], ["O", "2e", 0.4037, 0.25, 0.4311], ["O", "2e", 0.5372, 0.25, 0.007], ["O", "2e", 0.636, 0.25, 0.25], ["O", "2e", 0.8477, 0.25, 0.6176], ["O", "2e", 0.9165, 0.25, 0.8739], ["O", "4f", 0.1793, 0.5413, 0.8871], ["O", "4f", 0.2368, 0.0563, 0.5935], ["O", "4f", 0.3591, 0.5522, 0.2435]], "relaxed_in": "r²SCAN", "before_relaxation": {"source": "a calculated one from the Alexandria database", "space_group": "P2_1/m", "cell": {"a": 7.605, "b": 6.182, "c": 10.24, "beta": 99.67}, "sites": [["Ca", "2e", 0.3439, 0.25, 0.8063], ["Cu", "2a", 0, 0, 0], ["Cu", "2e", 0.2961, 0.25, 0.2391], ["Cu", "2e", 0.7626, 0.25, 0.4215], ["P", "2e", 0.2229, 0.25, 0.4945], ["P", "2e", 0.6923, 0.25, 0.1028], ["P", "2e", 0.7679, 0.25, 0.7405], ["O", "2e", 0.0574, 0.25, 0.3891], ["O", "2e", 0.1193, 0.25, 0.0903], ["O", "2e", 0.3895, 0.25, 0.4229], ["O", "2e", 0.5215, 0.25, 0.0046], ["O", "2e", 0.635, 0.25, 0.243], ["O", "2e", 0.8403, 0.25, 0.6088], ["O", "2e", 0.9341, 0.25, 0.8526], ["O", "4f", 0.1954, 0.541, 0.9038], ["O", "4f", 0.2422, 0.0594, 0.5974], ["O", "4f", 0.3531, 0.5547, 0.2383]]}}, "notes_on_the_results": {"notes": ["Through its 7 O, Ca shares edges with 2 P, and corners with 6 Cu and 3 P. Through its 6 O, Cu1 shares edges with 2 Cu, and corners with 2 Ca, 2 Cu (Cu–O–Cu 126°) and 4 P. Through its 6 O, Cu2 shares an edge with 1 P, and corners with 2 Ca, 4 Cu (Cu–O–Cu 109 to 160°) and 3 P. Through its 5 O, Cu3 shares corners with 2 Ca, 2 Cu (Cu–O–Cu 109 to 160°) and 5 P. Through its 4 O, P1 shares edges with 1 Ca and 1 Cu, and corners with 3 Cu. Through its 4 O, P2 shares corners with 3 Ca and 4 Cu. Through its 4 O, P3 shares an edge with 1 Ca, and corners with 5 Cu.", "Started from a learned potential's guess instead, DFT relaxes the crystal into another form, with space group P2_1/m and 11.40 Å³ per atom, which is 13 meV per atom lower, and which the energy above the hull doesn't count. That form is antiferromagnetic, with moments of up to 1.00 μB within atomic spheres.", "Neighbours in that form: Ca has 7 O at 2.38 to 2.48 Å [3 more O at 3.18 to 3.23 Å]. Cu1 and Cu2 have 6 O at 1.87 to 2.10 Å [CuO₆ octahedron, uneven bonds, angles 68 to 109°]. Cu3 has 5 O (1 at 1.90, 1 at 1.92 and 3 at 1.94 Å) [distorted CuO₅ square pyramid]. P1, P2 and P3 have 4 O at 1.51 to 1.58 Å. O1, O3 and O6 have 1 P at 1.51 to 1.54 Å and 1 Cu at 1.90 to 1.94 Å (P–O–Cu 128 to 154°). O2 has 3 Cu (1 at 1.87 and 2 at 1.99 Å). O4, O8, O9 and O10 have 1 P at 1.53 to 1.55 Å, 1 Cu at 1.94 to 2.10 Å (P–O–Cu 96 to 137°) and 1 Ca at 2.38 to 2.48 Å. O5 and O7 have 1 P at 1.56 to 1.58 Å and 2 Cu at 1.92 to 2.07 Å. The shortest Cu–Cu distance is 3.11 Å and Ca–Cu 3.77 Å.", "The other values and the later notes are of the crystal, and not of that form.", "Against the structure on which the magnetic orders were first compared, the lowest one's relaxation shifts atoms by up to 0.07 Å.", "The band gap is indirect, from the zone-boundary point k = (0.5, 0.5, 0) to the zone-boundary point k = (0.5, 0, 0). The least direct gap lies at the zone-boundary point k = (0.5, 0, 0). Here k is in the reciprocal axes of the conventional cell.", "Without a U, the gap in r²SCAN of a compound with moments on an open d shell can be several times too narrow."]}, "run_times": {"relaxation_and_ground_state": ["The learned potential PET-MAD, first guess at the structure, which DFT may not use (40 atoms): 14 s on 4 vCPUs (Intel Xeon).", "r²SCAN single point, 81 runs: from 6 s (40 atoms, 48 k-points, light settings) to 4.2 min (80 atoms, 24 k-points, spin-polarised, light settings) on 16 vCPUs, summing to 58 min.", "r²SCAN relaxation, 12 runs: from 43 s (40 atoms, 80 k-points, spin-polarised, 2 steps) to 12 min (40 atoms, 80 k-points, spin-polarised, 25 steps) on 16 vCPUs, summing to 44 min.", "r²SCAN single point with band energies, 2 runs (40 atoms, 240 k-points, spin-polarised): 1.7 min (bands at 70 k-points) and 5.0 min (bands at 299 k-points) on 16 vCPUs (AMD EPYC).", "Together these used 29 vCPU-hours."]}}